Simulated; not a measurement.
{"formula": "Ag2Mo2O7", "space_group": "P-1", "property": "Seebeck coefficient against doping and temperature", "of": {"carriers": "electrons"}, "method": {"name": "Boltzmann equation at a constant relaxation time, on r²SCAN's bands with spin–orbit coupling", "program": "The DFT code and BoltzTraP2 26.3.1", "known_error": "In our only tests with gaps over 1 eV in r²SCAN, on three oxides and TiCoSb, whose gaps reach 2.2 eV, it fell short of all 14 measured coefficients, typically by a third."}, "notes": ["BoltzTraP2 interpolated the bands from 221 k-points that symmetry leaves distinct, and misses further points near the edges by about 1 meV.", "Each mass is that of one parabolic band with as many electrons and the same conductivity or Seebeck coefficient.", "The values without an axis are for grains of all orientations side by side. In so low a symmetry the axes are the conductivity's principal ones, which are found anew at each doping and temperature.", "While one sign of carrier conducts, the coefficient depends on how the relaxation time changes with energy, and not on its length. The second set of values has scattering in proportion to the density of states, which in doped crystals missed measurements by more, nearly always falling short, and sometimes had the wrong sign.", "The highest power factor is sought among the dopings of 10¹⁷ to 10²¹ per cm³ that give the coefficient the carriers' own sign, and leave the Fermi level within 0.5 eV of the gap.", "Doping only moves the Fermi level in the static crystal's bands, which is crude at 10²¹ per cm³. Phonon drag and polarons are left out, and whether the crystal can be so doped or so heated isn't calculated.", "The remaining notes are on the crystal's structure and ground state.", "r²SCAN puts Cu's and Ag's filled d levels too high, so such a compound's gap is typically 0.8 to 1.5 eV too narrow, and can close."], "caution": "Some of these results are doubtful; see the notes after them.", "structure": {"cell": {"a": 6.07, "b": 7.523, "c": 7.672, "alpha": 111.51, "beta": 92.5, "gamma": 113.14}, "sites": [["Ag", "2i", 0.2061, 0.2135, 0.2255], ["Ag", "2i", 0.2266, 0.7286, 0.5428], ["Mo", "2i", 0.2408, 0.7295, 0.0433], ["Mo", "2i", 0.3293, 0.3247, 0.7472], ["O", "2i", 0.075, 0.3789, 0.8928], ["O", "2i", 0.1388, 0.7502, 0.8383], ["O", "2i", 0.1669, 0.0537, 0.6667], ["O", "2i", 0.2501, 0.3902, 0.5647], ["O", "2i", 0.3571, 0.6409, 0.2682], ["O", "2i", 0.374, 0.9904, 0.2174], ["O", "2i", 0.4955, 0.3347, 0.0329]], "relaxed_in": "r²SCAN", "starting_structure": "a measured one from the Crystallography Open Database"}, "values": {"net_doping_per_cm3": [1e+18, 1e+19, 1e+20, 1e+21], "seebeck_coefficient_microvolt_per_K": {"300 K": [-664, -466, -270, -99], "600 K": [-746, -547, -350, -161], "900 K": [-782, -584, -386, -189]}, "seebeck_coefficient_with_scattering_by_density_of_states_microvolt_per_K": {"300 K": [-620, -423, -229, -50], "600 K": [-695, -497, -299, -108], "900 K": [-738, -540, -342, -147]}, "seebeck_coefficient_by_axis_microvolt_per_K": {"best conducting": {"300 K": [-666, -468, -272, -102], "600 K": [-748, -550, -353, -164], "900 K": [-784, -586, -387, -190]}, "second": {"300 K": [-663, -465, -269, -94], "600 K": [-740, -542, -344, -154], "900 K": [-776, -578, -380, -183]}, "third": {"300 K": [-658, -460, -264, -98], "600 K": [-748, -550, -352, -168], "900 K": [-790, -592, -394, -200]}}, "conductivity_over_relaxation_time_1e18_per_ohm_m_s": {"300 K": [0.01, 0.1, 1.0, 8.6], "600 K": [0.0079, 0.079, 0.78, 6.9], "900 K": [0.0059, 0.059, 0.59, 5.3]}, "conductivity_over_relaxation_time_by_axis_1e18_per_ohm_m_s": {"best conducting": {"300 K": [0.018, 0.18, 1.8, 15], "600 K": [0.014, 0.14, 1.4, 12], "900 K": [0.011, 0.1, 1.0, 9.4]}, "second": {"300 K": [0.0099, 0.099, 0.97, 8.0], "600 K": [0.0073, 0.073, 0.72, 6.2], "900 K": [0.0054, 0.054, 0.53, 4.7]}, "third": {"300 K": [0.0034, 0.034, 0.33, 2.7], "600 K": [0.0026, 0.026, 0.25, 2.2], "900 K": [0.002, 0.02, 0.2, 1.8]}}, "undoped_seebeck_coefficient_microvolt_per_K": {"900 K": -342}, "undoped_seebeck_coefficient_with_scattering_by_density_of_states_microvolt_per_K": {"900 K": -414}, "undoped_seebeck_coefficient_by_axis_microvolt_per_K": {"best conducting": {"900 K": -399}, "second": {"900 K": -318}, "third": {"900 K": -159}}, "undoped_conductivity_over_relaxation_time_1e18_per_ohm_m_s": {"900 K": 3.8e-05}, "undoped_conductivity_over_relaxation_time_by_axis_1e18_per_ohm_m_s": {"best conducting": {"900 K": 6.2e-05}, "second": {"900 K": 3.6e-05}, "third": {"900 K": 1.4e-05}}, "undoped_carriers_of_each_sign_per_cm3": {"900 K": 4000000000000000.0}, "fermi_level_above_the_conduction_band_bottom_eV": {"300 K": [-0.14, -0.08, -0.02, 0.08], "600 K": [-0.34, -0.22, -0.1, 0.04], "900 K": [-0.56, -0.38, -0.2, -0.01]}, "conductivity_mass_in_electron_masses": {"300 K": [2.7, 2.7, 2.8, 3.3], "600 K": [3.6, 3.6, 3.6, 4.1], "900 K": [4.7, 4.7, 4.8, 5.3]}, "seebeck_mass_in_electron_masses": {"300 K": [3.8, 3.8, 3.7, 3.6], "600 K": [3.5, 3.5, 3.5, 3.4], "900 K": [3.1, 3.1, 3.1, 2.9]}, "highest_power_factor_over_relaxation_time_1e10_W_per_m_K2_s": {"300 K": 9.8, "600 K": 18, "900 K": 19}, "doping_at_that_power_factor_per_cm3": {"300 K": 4e+20, "600 K": 8e+20, "900 K": 1e+21}, "seebeck_coefficient_at_that_power_factor_microvolt_per_K": {"300 K": -160, "600 K": -176, "900 K": -192}, "gap_of_these_bands_eV": 1.99}, "ground_state": {"method": "r²SCAN", "program": "dft", "energy_above_hull_meV_per_atom": 0, "magnetic_order": "none"}, "notes_on_the_results": {"notes": ["The bands have a gap of 1.99 eV, against a gap of 2.03 eV without spin–orbit coupling.", "Within 0.3 eV of their bottom, the conduction bands have minima at a point near k = (−0.4, 0.27, 0.47) (2 valleys) and at the zone-boundary point k = (0.5, −0.5, 0.5) (one valley, 0.12 eV higher). Here k is in the reciprocal axes of the conventional cell. Valleys with a barrier of under 15 meV between them count as one.", "The undoped values hang on the gap, and the coefficient above all on the assumption that electrons and holes have the same relaxation time. At 900 K they hold only for a perfect crystal, since a real one's defects can outnumber so few carriers. At 900 K the coefficient can be tens of μV/K off, since the sums count no state over 18 kT from the Fermi level. At 300 and 600 K the gap is too wide for the sums to give them."]}, "run_times": {"this_property": ["r²SCAN+SOC single point with band energies, 3 runs (22 atoms, 36 k-points): from 45 s (bands at 76 k-points) to 61 s (bands at 89 k-points) on 16 vCPUs (AMD EPYC), summing to 2.7 min.", "BoltzTraP2, band interpolation and Boltzmann transport (22 atoms, 21 bands, 221 irreducible k-points): 6 s on 4 vCPUs (Intel Xeon).", "BoltzTraP2, band interpolation and search for valleys (22 atoms, 21 bands, 221 irreducible k-points): 2 s on 4 vCPUs (Intel Xeon).", "Together these used 44 vCPU-minutes."]}}